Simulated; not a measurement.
{"formula": "BaSnSb", "space_group": "P4/nmm", "property": "Mössbauer parameters", "of": {"nucleus": "119Sn"}, "method": {"name": "r²SCAN+rVV10", "program": "dft", "known_error": "In our tests its isomer shifts missed 27 measured ones by 0.12 mm/s on average, and its splittings were typically a quarter off, and too large for tin(II)."}, "notes": ["The parameters are for atoms at rest. Velocities are for the γ ray of 23.87 keV. The splitting has the sign of eQVzz, for the excited level's tabulated quadrupole moment Q of −132 mb (Stone, IAEA, INDC(NDS)-0833, 2021).", "The isomer shift is against CaSnO₃ or SnO₂, from the density at the nucleus by a straight line that is fitted to the measured shifts of 27 sites. How well it ranks similar crystals hasn't been tested.", "Spin–orbit coupling is left out, which can move the gradients at and beside Sn and Sb. In our tests it moved some heavy elements' by next to nothing, and Bi's in Bi₂Se₃ by over half."], "values": {"sites": {"Sn": {"isomer_shift_mm_per_s": 2.58, "quadrupole_splitting_mm_per_s": 1.87, "Vzz_1e21_V_per_m2": -22.5, "asymmetry": 0, "Vzz_axis": "along c (towards a neighbouring Sb)"}}}, "structure": {"origin_choice": 2, "cell": {"a": 4.872, "c": 9.696}, "sites": [["Ba", "2c", 0.25, 0.25, 0.1906], ["Sn", "2c", 0.25, 0.25, 0.5494], ["Sb", "2c", 0.25, 0.25, 0.8316]], "relaxed_in": "r²SCAN+rVV10", "starting_structure": "a guess, made by putting other elements into a structure that a learned potential had relaxed, and scaling its cell"}, "ground_state": {"method": "r²SCAN+rVV10", "program": "dft", "energy_above_hull_meV_per_atom": 100, "magnetic_order": "none"}, "notes_on_the_results": {"notes": ["By Löwdin's projections, Sn's valence shell holds 1.59 s and 2.39 p electrons, of which the p orbital along the axis of Vzz holds 0.88 electrons, and the two across it 0.75 each on average. These counts move charge from anions to cations, so they compare only between sites with like neighbours, and to about 0.03 electron. In our tests an imbalance of under 0.2 electron followed the gradient poorly. In a few test crystals an s electron was worth about +3.6 mm/s of shift, and a p electron −0.4."]}, "run_times": {"this_property": ["r²SCAN+rVV10 single point with electric field gradients (6 atoms, 1,728 k-points): 11 s on 16 vCPUs (AMD EPYC).", "r²SCAN+rVV10 single point with electric field gradients (6 atoms, 810 k-points): 16 s on 4 vCPUs (AMD EPYC).", "r²SCAN+rVV10 single point (6 atoms, 384 k-points): 17 s on 4 vCPUs (AMD EPYC).", "Together these used 5.1 vCPU-minutes."]}}